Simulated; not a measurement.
{"subject": "Diffusion of Mo along the coincidence interface of Ru(0001) with N-terminated wurtzite AlN(000-1)", "series": ["Solutes and the host's own atoms diffusing along the coincidence interface of Ru(0001) with N-terminated wurtzite AlN(000-1), in which the moving element changes", "Diffusion of Mo along interfaces of Ru (hcp), in which the liner or cap changes"], "method": "Plane-wave PAW r²SCAN, at a cutoff of 510 eV, with no spin–orbit coupling, zero-point energy, tunnelling or entropy. The periodic cell has 156 sites and one defect, 9.4 Å from its images. Its size is fixed, as are the atoms at its second interface, 15.0 Å away through the Ru and 10.3 Å on the other side. The perfect crystal's cell has 96 sites, and meshes that are about as dense. A learned potential proposed the defect's forms and the hops between them, some of several atoms at once, from 4.5 Å into the Ru, where heights are negative, to 1.0 Å beyond the interface. The guest wasn't tried on the sites of the AlN or inside that, where it may lie lower. An optimiser of ours then relaxed on r²SCAN's forces the forms that might be lowest, and the forms and saddles of the lowest routes, aiming at 0.03 eV/Å, on 6 k-points and with a Gaussian smearing of 0.25 eV. Those runs had no spin. It passed by those of the host's hops that the potential, corrected by the case's DFT results, put about 0.3 eV or more under their route's top. Hops in which atoms pass from site to site in a ring round the cell were left out. Each relaxed hop was traced from end to end, in steps that move no atom by more than about 1 Å, so a short one may have no points but its ends and its top. No frequencies were calculated. Each energy is a single point on 31 k-points, with a search for lower electronic states, extrapolated from a smearing of 0.15 eV. There the program solves a few k-points and interpolates to the rest, and the search's trials take a coarser mesh. The other methods are such single points on r²SCAN's deciding structures, on 31 k-points, scaled to their own volume of Ru: PBEsol (480 eV, lengths × 0.9954) and RPBE (480 eV, lengths × 1.0116). Lengths, charges and moments are r²SCAN's. A route is a chain of hops that carries Mo on without end, at least partly along the named direction, and its migration barrier is its highest point over that defect's lowest form. A guest and its vacancy or extra atom travel together, within about half the cell's width, so routes on which they part are left out. Each activation energy counts from the lowest state in its own cell, so where the interface binds the mover it can have a higher one than the crystal and still carry more. An activation energy adds the cost of forming that defect from the lowest state of Mo in the same cell, with the host's atoms taken from or given to the perfect crystal.", "known_errors": "In random cases without a gap, a second search, twice as hard and on another potential, changed the easiest direction's value by 0.03 eV on average (2% of the mean value), and by over 0.1 eV in 4 of 32, and the other direction's by 0.02 eV on average (1% of the mean value), and by over 0.1 eV in 3 of 32. In tests, mostly of metals' grain boundaries, a new search in a cell of about twice the area changed the easiest direction's value by 0.15 eV on average (8% of the mean value), and by over 0.1 eV in 7 of 12, and the other direction's by 0.13 eV on average (6% of the mean value), and by over 0.1 eV in 3 of 11. One ordered boundary or interface at 0 K isn't a real one, which is more disordered and has many routes.", "lab_check": "This sort missed its lab check, of activation energies along wires' interfaces. Differences between liners or caps were off by 0.39 eV, or 128% of their measured size. Real liners and caps are often amorphous, and ours are crystals.", "clean_interface": {"method": "r²SCAN", "surface_cells_of_wire_and_partner": [4, 3], "angle_between_their_shortest_lattice_vectors_deg": 30.0, "wire_strain_percent": 0, "partner_principal_strains_percent": [0.5, 0.5], "wire_thickness_A": 15.0, "partner_thickness_A": 10.3, "wire_atoms_in_a_full_layer": 12, "wire_atoms_added_at_the_interface": 0, "wires_outer_layers": [{"atoms": 12, "spacing_from_the_partners_first_layer_A": 2.09}], "pairs_across_the_interface": {"Ru-Al": {"shortest_A": 2.83, "within_3.2_A": {"pairs_per_nm2": 11.8, "mean_A": 2.83}}, "Ru-N": {"shortest_A": 2.2, "within_2.6_A": {"pairs_per_nm2": 11.8, "mean_A": 2.2}}}, "work_of_separation_J_m2": 3.52, "work_of_parting_one_layer_within_the_wire_J_m2": 5.36, "found_by": "learned potentials' searches over translations and the number of the wire's atoms, with the lowest forms relaxed in r²SCAN. The orientation and termination were chosen, and the interface was kept sharp."}, "doubts": ["Some of these results are doubtful; see the notes after them."], "in_the_perfect_crystal": [{"defect": "Mo on a site", "searched": {"PET-MAD": {"starts": 5, "forms": 1}, "r²SCAN": {"forms": 1}}, "forms": [{"form": "A", "Mo": {"neighbours_A": {"Ru": [2.65, 2.65, 2.65, 2.65, 2.65, 2.65, 2.72, 2.72, 2.72, 2.72, 2.72, 2.72]}, "next_atom_beyond_those_A": 3.78, "Voronoi_volume_A3": 13.7, "from_the_nearest_Ru_site_A": 0.0, "Bader_charge_e": 0.85}, "over_the_lowest_form_eV": {"r²SCAN": 0.0}}], "lowest_form_over_the_lowest_state_of_Mo_here_eV": {"r²SCAN": 0.0, "PBEsol": 0.0, "RPBE": 0.0}}, {"defect": "Mo in place of Ru, with one Ru vacancy", "searched": {"PET-MAD": {"starts": 40, "forms": 15, "paths": 56}, "r²SCAN": {"forms": 11, "paths": 4, "further_tops_looked_at": 10}}, "forms": [{"form": "A", "Mo": {"neighbours_A": {"Ru": [2.64, 2.65, 2.65, 2.66, 2.67, 2.68, 2.69, 2.71, 2.71, 2.72, 2.73, 2.73]}, "next_atom_beyond_those_A": 3.76, "Voronoi_volume_A3": 13.7, "from_the_nearest_Ru_site_A": 0.03, "Bader_charge_e": 0.86}, "emptiest_Ru_site_before_it_was_emptied": {"neighbours_A": {"Ru": [2.64, 2.64, 2.64, 2.64, 2.64, 2.64, 2.7, 2.7, 2.7, 2.7, 2.7, 2.7]}, "next_atom_beyond_those_A": 3.78, "Voronoi_volume_A3": 13.5}, "nearest_atom_to_that_site_now_A": 2.59, "Mo_to_that_A": 5.02, "over_the_lowest_form_eV": {"r²SCAN": 0.0}}, {"form": "B", "Mo": {"neighbours_A": {"Ru": [2.65, 2.65, 2.65, 2.65, 2.65, 2.65, 2.72, 2.72, 2.72, 2.72, 2.74, 2.74]}, "next_atom_beyond_those_A": 3.77, "Voronoi_volume_A3": 13.7, "from_the_nearest_Ru_site_A": 0.0, "Bader_charge_e": 0.87}, "emptiest_Ru_site_before_it_was_emptied": {"neighbours_A": {"Ru": [2.64, 2.64, 2.64, 2.64, 2.64, 2.64, 2.7, 2.7, 2.7, 2.7, 2.7, 2.7]}, "next_atom_beyond_those_A": 3.78, "Voronoi_volume_A3": 13.5}, "nearest_atom_to_that_site_now_A": 2.61, "Mo_to_that_A": 5.41, "over_the_lowest_form_eV": {"r²SCAN": 0.0}}, {"form": "C", "Mo": {"neighbours_A": {"Ru": [2.62, 2.62, 2.63, 2.63, 2.68, 2.69, 2.69, 2.72, 2.72, 2.78, 2.78]}, "next_atom_beyond_those_A": 3.71, "Voronoi_volume_A3": 14.9, "from_the_nearest_Ru_site_A": 0.09, "Bader_charge_e": 0.83}, "emptiest_Ru_site_before_it_was_emptied": {"neighbours_A": {"Ru": [2.64, 2.64, 2.64, 2.64, 2.64, 2.64, 2.7, 2.7, 2.7, 2.7, 2.7, 2.7]}, "next_atom_beyond_those_A": 3.78, "Voronoi_volume_A3": 13.5}, "nearest_atom_to_that_site_now_A": 2.55, "Mo_to_that_A": 2.55, "over_the_lowest_form_eV": {"r²SCAN": 0.02}}, {"form": "D", "Mo": {"neighbours_A": {"Ru": [2.65, 2.65, 2.65, 2.65, 2.65, 2.66, 2.71, 2.72, 2.72, 2.72, 2.72, 2.76]}, "next_atom_beyond_those_A": 3.77, "Voronoi_volume_A3": 13.7, "from_the_nearest_Ru_site_A": 0.01, "Bader_charge_e": 0.85}, "emptiest_Ru_site_before_it_was_emptied": {"neighbours_A": {"Ru": [2.64, 2.64, 2.64, 2.64, 2.64, 2.64, 2.7, 2.7, 2.7, 2.7, 2.7, 2.7]}, "next_atom_beyond_those_A": 3.78, "Voronoi_volume_A3": 13.5}, "nearest_atom_to_that_site_now_A": 2.6, "Mo_to_that_A": 4.65, "over_the_lowest_form_eV": {"r²SCAN": 0.07}}, {"form": "E", "Mo": {"neighbours_A": {"Ru": [2.65, 2.65, 2.65, 2.65, 2.65, 2.65, 2.72, 2.72, 2.72, 2.72, 2.73, 2.73]}, "next_atom_beyond_those_A": 3.78, "Voronoi_volume_A3": 13.7, "from_the_nearest_Ru_site_A": 0.0, "Bader_charge_e": 0.85}, "emptiest_Ru_site_before_it_was_emptied": {"neighbours_A": {"Ru": [2.64, 2.64, 2.64, 2.64, 2.64, 2.64, 2.7, 2.7, 2.7, 2.7, 2.7, 2.7]}, "next_atom_beyond_those_A": 3.78, "Voronoi_volume_A3": 13.5}, "nearest_atom_to_that_site_now_A": 2.61, "Mo_to_that_A": 6.02, "over_the_lowest_form_eV": {"r²SCAN": 0.08}}], "lowest_form_over_the_lowest_state_of_Mo_here_eV": {"r²SCAN": 2.81, "PBEsol": 3.04, "RPBE": 2.65}, "main_hops": [{"hop": 1, "between_forms": ["C", "C"], "atoms_that_move_A": [["Mo", 2.46]], "Mo_at_the_top": {"neighbours_A": {"Ru": [2.45, 2.45, 2.45, 2.45]}, "next_atom_beyond_those_A": 2.99, "Voronoi_volume_A3": 17.3, "Bader_charge_e": 0.84}, "top_over_its_two_ends_eV": {"r²SCAN": [1.59, 1.59]}, "top_over_the_lowest_form_eV": {"r²SCAN": 1.61}}, {"hop": 2, "between_forms": ["C", "D"], "atoms_that_move_A": [["Ru", 2.67]], "Ru_at_the_top": {"neighbours_A": {"Ru": [2.39, 2.44, 2.44, 2.54, 2.8, 2.81, 2.84, 2.84]}, "next_atom_beyond_those_A": 3.45, "Voronoi_volume_A3": 16.7, "Bader_charge_e": 0.08}, "top_over_its_two_ends_eV": {"r²SCAN": [2.31, 2.27]}, "top_over_the_lowest_form_eV": {"r²SCAN": 2.34}}, {"hop": 3, "between_forms": ["E", "B"], "atoms_that_move_A": [["Ru", 2.58]], "Ru_at_the_top": {"neighbours_A": {"Ru": [2.45, 2.45, 2.45, 2.45]}, "next_atom_beyond_those_A": 2.94, "Voronoi_volume_A3": 17.2, "Bader_charge_e": 0.08}, "top_over_its_two_ends_eV": {"r²SCAN": [2.3, 2.37]}, "top_over_the_lowest_form_eV": {"r²SCAN": 2.37}}, {"hop": 4, "between_forms": ["E", "D"], "atoms_that_move_A": [["Ru", 2.68]], "Ru_at_the_top": {"neighbours_A": {"Ru": [2.39, 2.44, 2.44, 2.55, 2.79, 2.81, 2.81, 2.82]}, "next_atom_beyond_those_A": 3.47, "Voronoi_volume_A3": 16.7, "Bader_charge_e": 0.09}, "top_over_its_two_ends_eV": {"r²SCAN": [2.37, 2.38]}, "top_over_the_lowest_form_eV": {"r²SCAN": 2.45}}], "lowest_route_in_any_direction": {"hops_in_a_repeat": 14, "repeat_A": 4.26, "highest_hop": 4, "migration_barrier_eV": {"r²SCAN": 2.45, "PBEsol": 2.52, "RPBE": 2.25}}}, {"defect": "Mo as an interstitial, or on a site beside an interstitial Ru atom", "not_calculated": "The learned potential put this defect's forms, and any routes that it found, over 1 eV above another's."}], "at_the_interface": [{"defect": "Mo on a site", "searched": {"PET-MAD": {"starts": 20, "forms": 4}, "r²SCAN": {"forms": 1}}, "forms": [{"form": "A", "Mo": {"height_A": -0.56, "neighbours_A": {"N": [2.34, 2.34, 2.34], "Ru": [2.59, 2.59, 2.6, 2.89, 2.9, 2.9, 2.97, 2.98, 2.98], "Al": [2.88, 2.88, 2.88]}, "next_atom_beyond_those_A": 3.94, "Voronoi_volume_A3": 13.2, "from_the_nearest_Ru_site_A": 0.52, "Bader_charge_e": 1.09}, "over_the_lowest_form_eV": {"r²SCAN": 0.0}}], "lowest_form_over_the_lowest_state_of_Mo_here_eV": {"r²SCAN": 0.0, "PBEsol": 0.0, "RPBE": 0.0}}, {"defect": "Mo in place of Ru, with one Ru vacancy", "searched": {"PET-MAD": {"starts": 88, "forms": 65, "paths": 136}, "r²SCAN": {"forms": 8, "paths": 6, "further_tops_looked_at": 6}}, "forms": [{"form": "A", "Mo": {"height_A": -0.57, "neighbours_A": {"N": [2.33, 2.33, 2.34], "Ru": [2.6, 2.6, 2.6, 2.96, 2.96, 2.96, 2.99, 2.99, 2.99], "Al": [2.88, 2.88, 2.89]}, "next_atom_beyond_those_A": 3.92, "Voronoi_volume_A3": 13.5, "from_the_nearest_Ru_site_A": 0.51, "Bader_charge_e": 1.12}, "emptiest_Ru_site_before_it_was_emptied": {"height_A": -1.08, "neighbours_A": {"Ru": [2.55, 2.55, 2.55, 2.55, 2.55, 2.55, 2.86, 2.86, 2.86], "N": [2.8, 2.8, 2.8], "Al": [3.23, 3.23, 3.23]}, "next_atom_beyond_those_A": 3.7, "Voronoi_volume_A3": 13.7}, "nearest_atom_to_that_site_now_A": 2.45, "Mo_to_that_A": 5.43, "over_the_lowest_form_eV": {"r²SCAN": 0.0}}, {"form": "B", "Mo": {"height_A": -0.54, "neighbours_A": {"N": [2.32, 2.32, 2.32], "Ru": [2.57, 2.57, 2.57, 2.91, 2.91, 2.91, 2.99, 3.0, 3.0], "Al": [2.87, 2.87, 2.87]}, "next_atom_beyond_those_A": 3.92, "Voronoi_volume_A3": 13.1, "from_the_nearest_Ru_site_A": 0.55, "Bader_charge_e": 1.13}, "emptiest_Ru_site_before_it_was_emptied": {"height_A": -1.08, "neighbours_A": {"Ru": [2.55, 2.55, 2.55, 2.55, 2.55, 2.55, 2.86, 2.86, 2.86], "N": [2.8, 2.8, 2.8], "Al": [3.23, 3.23, 3.23]}, "next_atom_beyond_those_A": 3.7, "Voronoi_volume_A3": 13.7}, "nearest_atom_to_that_site_now_A": 2.42, "Mo_to_that_A": 5.43, "over_the_lowest_form_eV": {"r²SCAN": 0.09}}, {"form": "C", "Mo": {"height_A": -0.94, "neighbours_A": {"N": [2.12], "Ru": [2.53, 2.56, 2.65, 2.69, 2.72, 2.72, 2.72, 2.78], "Al": [2.83]}, "next_atom_beyond_those_A": 3.16, "Voronoi_volume_A3": 13.9, "from_the_nearest_Ru_site_A": 0.1, "Bader_charge_e": 0.99}, "emptiest_Ru_site_before_it_was_emptied": {"height_A": -1.08, "neighbours_A": {"Ru": [2.55, 2.55, 2.55, 2.55, 2.55, 2.55, 2.86, 2.86, 2.86], "N": [2.8, 2.8, 2.8], "Al": [3.23, 3.23, 3.23]}, "next_atom_beyond_those_A": 3.7, "Voronoi_volume_A3": 13.7}, "nearest_atom_to_that_site_now_A": 2.43, "Mo_to_that_A": 2.9, "over_the_lowest_form_eV": {"r²SCAN": 0.55}}, {"form": "D", "Mo": {"height_A": -1.04, "neighbours_A": {"N": [2.24], "Ru": [2.49, 2.5, 2.59, 2.69, 2.69, 2.69, 2.76, 2.76], "Al": [2.83]}, "next_atom_beyond_those_A": 3.0, "Voronoi_volume_A3": 13.5, "from_the_nearest_Ru_site_A": 0.07, "Bader_charge_e": 1.0}, "emptiest_Ru_site_before_it_was_emptied": {"height_A": -1.03, "neighbours_A": {"N": [2.2], "Ru": [2.53, 2.55, 2.58, 2.65, 2.71, 2.71, 2.72, 2.72, 2.86], "Al": [2.83]}, "next_atom_beyond_those_A": 3.25, "Voronoi_volume_A3": 13.3}, "nearest_atom_to_that_site_now_A": 2.03, "Mo_to_that_A": 5.36, "over_the_lowest_form_eV": {"r²SCAN": 0.65}}, {"form": "E", "Mo": {"height_A": -0.93, "neighbours_A": {"N": [2.1]}, "next_atom_beyond_those_A": 2.59, "Voronoi_volume_A3": 14.0, "from_the_nearest_Ru_site_A": 0.15, "Bader_charge_e": 0.99}, "emptiest_Ru_site_before_it_was_emptied": {"height_A": -1.03, "neighbours_A": {"N": [2.2], "Ru": [2.53, 2.55, 2.58, 2.65, 2.71, 2.71, 2.72, 2.72, 2.86], "Al": [2.83]}, "next_atom_beyond_those_A": 3.25, "Voronoi_volume_A3": 13.3}, "nearest_atom_to_that_site_now_A": 2.03, "Mo_to_that_A": 2.71, "over_the_lowest_form_eV": {"r²SCAN": 0.72}}], "lowest_form_over_the_lowest_state_of_Mo_here_eV": {"r²SCAN": 0.96, "PBEsol": 1.11, "RPBE": 0.84}, "main_hops": [{"hop": 1, "between_forms": ["A", "C"], "atoms_that_move_A": [["Mo", 2.92], ["Ru", 2.47]], "Mo_at_the_top": {"height_A": -0.79, "neighbours_A": {"Ru": [2.28, 2.42, 2.43, 2.54, 2.84], "N": [2.32, 2.36], "Al": [2.59]}, "next_atom_beyond_those_A": 2.99, "Voronoi_volume_A3": 14.4, "Bader_charge_e": 1.08}, "top_over_its_two_ends_eV": {"r²SCAN": [2.21, 1.66]}, "top_over_the_lowest_form_eV": {"r²SCAN": 2.21}}, {"hop": 2, "between_forms": ["D", "E"], "atoms_that_move_A": [["Ru", 2.81]], "Ru_at_the_top": {"height_A": -0.98, "neighbours_A": {"N": [2.12], "Ru": [2.39, 2.45, 2.69, 2.72, 2.73]}, "next_atom_beyond_those_A": 2.9, "Voronoi_volume_A3": 16.2, "Bader_charge_e": 0.24, "moment_muB": 0.99}, "top_over_its_two_ends_eV": {"r²SCAN": [1.64, 1.57]}, "top_over_the_lowest_form_eV": {"r²SCAN": 2.3}}], "lowest_route_along_[2-1-10]": {"hops_in_a_repeat": 12, "repeat_A": {"[2-1-10]": 5.41, "[01-10]": 0.0}, "highest_hop": 2, "migration_barrier_eV": {"r²SCAN": 2.3, "PBEsol": 2.5, "RPBE": 2.13}}, "lowest_route_along_[01-10]": {"hops_in_a_repeat": 12, "repeat_A": {"[2-1-10]": 2.7, "[01-10]": 4.68}, "highest_hop": 2, "migration_barrier_eV": {"r²SCAN": 2.3, "PBEsol": 2.5, "RPBE": 2.13}}}, {"defect": "Mo as an interstitial, or on a site beside an interstitial Ru atom", "not_calculated": "The learned potential put this defect's forms, and any routes that it found, over 1 eV above another's."}], "result": {"in the perfect crystal": {"carried_in_r²SCAN_by": "Mo in place of Ru, with one Ru vacancy", "activation_energy_eV": {"r²SCAN": 5.26, "PBEsol": 5.55, "RPBE": 4.9}}, "along [2-1-10]": {"carried_in_r²SCAN_by": "Mo in place of Ru, with one Ru vacancy", "activation_energy_eV": {"r²SCAN": 3.25, "PBEsol": 3.61, "RPBE": 2.97}}, "along [01-10]": {"carried_in_r²SCAN_by": "Mo in place of Ru, with one Ru vacancy", "activation_energy_eV": {"r²SCAN": 3.25, "PBEsol": 3.61, "RPBE": 2.97}}, "segregation_energy_eV_negative_if_bound": {"r²SCAN": -0.68, "PBEsol": -0.76, "RPBE": -0.55}, "easiest_top_over_the_lowest_state_in_the_perfect_crystal_eV": {"r²SCAN": 2.57, "PBEsol": 2.85, "RPBE": 2.42}, "easiest_direction_less_the_perfect_crystal_eV": {"r²SCAN": -2.01, "PBEsol": -1.94, "RPBE": -1.93}, "agreement": "The methods agree on the sign. In r²SCAN, PBEsol and RPBE the activation energy is lower along the interface. They span 0.08 eV, or 4% of the largest.", "with_the_segregation_energy_counted": {"about": "That difference plus the segregation energy is the change in the activation energy of the flux of Mo, while it's dilute and in equilibrium with the perfect crystal. A strongly bound one soon fills its sites, and then gains less.", "easiest_direction_less_the_perfect_crystal_eV": {"r²SCAN": -2.69, "PBEsol": -2.7, "RPBE": -2.48}, "agreement": "The methods agree on the sign. In r²SCAN, PBEsol and RPBE that flux has a lower activation energy along the interface. They span 0.22 eV, or 8% of the largest."}, "log10_rates": {"about": "The common logarithm of (kT/h) exp(−E/kT), per second, with that activation energy as E. The prefactor is assumed, and entropies and correlation are left out, so it may be off by a few powers of ten.", "at_100_C": {"easiest direction": {"r²SCAN": -31.0, "PBEsol": -35.9, "RPBE": -27.2, "spread": 8.7}, "perfect crystal": {"r²SCAN": -58.2, "PBEsol": -62.1, "RPBE": -53.3, "spread": 8.8}}, "at_400_C": {"easiest direction": {"r²SCAN": -11.2, "PBEsol": -13.9, "RPBE": -9.1, "spread": 4.8}, "perfect crystal": {"r²SCAN": -26.2, "PBEsol": -28.4, "RPBE": -23.5, "spread": 4.9}}}}, "structures": {"of": "Mo in place of Ru, with one Ru vacancy, at the interface, relaxed in r²SCAN", "cell_A": [[8.1129, 4.684, 0.0], [-8.1129, 4.684, 0.0], [0.0, 0.0, 25.2926]], "interface_at_z_A": 12.65, "symbols": "N N N Al Al Al N N N Al Al Al N N N Al Al Al Ru Ru Ru Ru Ru Ru Ru Ru Ru Ru Ru Ru N N N Al Al Al N N N Al Al Al N N N Al Al Al N N N Al Al Al N N N Al Al Al N N N Al Al Al N N N Al Al Al N N N Al Al Al N N N Al Al Al Ru Ru Ru Ru Ru Ru Ru Ru Ru Ru Ru Ru Ru Ru Ru Ru Ru Ru Ru Ru Ru Ru Ru Ru Ru Ru Ru Ru Ru Ru Ru Ru Ru Ru Ru Ru Ru Ru Ru Ru Ru Ru Ru Ru Ru Ru Ru Ru Ru Ru Ru Ru Ru Ru Ru Ru Ru Ru Ru Ru Ru Ru Ru Ru Ru Ru Ru Ru Ru Ru Mo", "lowest_form_A": [[3.61, 0.01, 21.11], [-1.79, 3.13, 21.11], [0.91, 1.56, 21.11], [2.7, 1.58, 21.74], [2.7, 4.67, 21.74], [0.03, 3.13, 21.74], [0.9, 4.7, 21.11], [-4.49, 7.81, 21.11], [-1.8, 6.24, 21.11], [-0.0, 6.27, 21.74], [-0.0, 9.36, 21.74], [-2.68, 7.81, 21.74], [6.31, 4.7, 21.11], [0.92, 7.81, 21.11], [3.61, 6.24, 21.11], [5.41, 6.27, 21.74], [5.41, 9.36, 21.74], [2.73, 7.81, 21.74], [0.45, 0.8, 24.23], [-0.9, 3.12, 24.23], [1.81, 3.13, 24.2], [3.17, 0.78, 24.23], [-2.25, 5.48, 24.23], [-3.6, 7.8, 24.23], [-0.89, 7.81, 24.2], [0.47, 5.47, 24.23], [3.16, 5.48, 24.23], [1.8, 7.8, 24.23], [4.51, 7.81, 24.2], [5.88, 5.47, 24.23], [2.68, 1.63, 13.64], [0.02, 0.03, 13.67], [0.08, 3.12, 13.64], [3.6, 0.01, 14.19], [-1.78, 3.13, 14.19], [0.89, 1.53, 14.29], [3.61, 0.01, 16.1], [-1.78, 3.13, 16.1], [0.91, 1.57, 16.16], [2.72, 1.56, 16.74], [0.0, -0.0, 16.73], [0.0, 3.13, 16.74], [2.71, 1.57, 18.63], [0.01, 0.0, 18.62], [0.01, 3.13, 18.63], [3.61, 0.0, 19.21], [-1.8, 3.13, 19.21], [0.91, 1.56, 19.21], [0.02, 6.23, 13.67], [-2.69, 4.72, 13.68], [-2.72, 7.81, 13.67], [0.88, 4.73, 14.29], [-4.46, 7.82, 14.29], [-1.78, 6.28, 14.21], [0.91, 4.68, 16.16], [-4.5, 7.81, 16.16], [-1.79, 6.26, 16.13], [0.0, 6.26, 16.73], [-2.7, 4.69, 16.69], [-2.69, 7.81, 16.73], [0.01, 6.25, 18.62], [-2.7, 4.69, 18.6], [-2.69, 7.81, 18.62], [0.91, 4.69, 19.21], [-4.5, 7.81, 19.21], [-1.8, 6.25, 19.21], [5.44, 6.23, 13.68], [2.67, 4.63, 13.64], [2.68, 7.81, 13.68], [6.33, 4.66, 14.21], [0.88, 7.81, 14.21], [3.61, 6.24, 14.19], [6.32, 4.68, 16.13], [0.9, 7.81, 16.13], [3.61, 6.24, 16.1], [5.42, 6.25, 16.69], [2.72, 4.7, 16.74], [2.71, 7.81, 16.69], [5.42, 6.25, 18.6], [2.71, 4.69, 18.63], [2.72, 7.81, 18.6], [6.32, 4.7, 19.21], [0.92, 7.81, 19.21], [3.62, 6.25, 19.21], [-0.89, 1.57, 1.03], [-2.26, 3.93, 1.02], [0.45, 3.89, 1.01], [1.83, 1.57, 1.01], [0.46, 0.8, 3.13], [-0.9, 3.13, 3.14], [1.81, 3.13, 3.15], [3.17, 0.78, 3.14], [-0.89, 1.57, 5.3], [-2.25, 3.91, 5.28], [0.46, 3.91, 5.28], [1.81, 1.57, 5.28], [0.45, 0.78, 7.42], [-0.88, 3.13, 7.44], [1.81, 3.13, 7.45], [3.16, 0.8, 7.44], [-0.88, 1.55, 9.56], [-2.22, 3.88, 9.54], [0.49, 3.94, 9.55], [1.77, 1.58, 9.55], [-0.74, 3.12, 11.58], [3.1, 0.93, 11.58], [-3.6, 6.25, 1.03], [-4.97, 8.61, 1.01], [-2.25, 8.57, 1.02], [-0.87, 6.26, 1.01], [-2.24, 5.48, 3.13], [-3.6, 7.81, 3.13], [-0.89, 7.81, 3.16], [0.46, 5.46, 3.13], [-3.6, 6.25, 5.3], [-4.95, 8.59, 5.28], [-2.25, 8.6, 5.28], [-0.89, 6.25, 5.28], [-2.25, 5.47, 7.42], [-3.58, 7.81, 7.42], [-0.89, 7.81, 7.44], [0.45, 5.48, 7.42], [-3.59, 6.27, 9.56], [-4.94, 8.56, 9.55], [-2.2, 8.61, 9.54], [-0.92, 6.28, 9.54], [-2.32, 5.34, 11.6], [-3.34, 7.81, 11.61], [0.33, 9.94, 11.61], [0.34, 5.69, 11.61], [1.81, 6.25, 1.03], [0.44, 8.61, 1.02], [3.16, 8.57, 1.02], [4.54, 6.26, 1.02], [3.17, 5.48, 3.14], [1.8, 7.81, 3.13], [4.52, 7.81, 3.14], [5.87, 5.46, 3.13], [1.81, 6.25, 5.3], [0.46, 8.59, 5.28], [3.16, 8.59, 5.28], [4.51, 6.25, 5.28], [3.15, 5.46, 7.44], [1.82, 7.81, 7.42], [4.52, 7.81, 7.43], [5.87, 5.48, 7.42], [1.79, 6.25, 9.56], [0.45, 8.55, 9.54], [3.18, 8.63, 9.54], [4.48, 6.25, 9.54], [3.08, 5.34, 11.58], [1.97, 7.81, 11.6], [4.51, 7.82, 11.54], [5.79, 5.61, 11.6], [1.81, 3.13, 12.07]], "top_of_the_easiest_route_A": [[3.61, 0.01, 21.11], [-1.79, 3.13, 21.11], [0.91, 1.56, 21.11], [2.7, 1.58, 21.74], [2.7, 4.67, 21.74], [0.03, 3.13, 21.74], [0.9, 4.7, 21.11], [-4.49, 7.81, 21.11], [-1.8, 6.24, 21.11], [-0.0, 6.27, 21.74], [-0.0, 9.36, 21.74], [-2.68, 7.81, 21.74], [6.31, 4.7, 21.11], [0.92, 7.81, 21.11], [3.61, 6.24, 21.11], [5.41, 6.27, 21.74], [5.41, 9.36, 21.74], [2.73, 7.81, 21.74], [0.45, 0.8, 24.23], [-0.9, 3.12, 24.23], [1.81, 3.13, 24.2], [3.17, 0.78, 24.23], [-2.25, 5.48, 24.23], [-3.6, 7.8, 24.23], [-0.89, 7.81, 24.2], [0.47, 5.47, 24.23], [3.16, 5.48, 24.23], [1.8, 7.8, 24.23], [4.51, 7.81, 24.2], [5.88, 5.47, 24.23], [2.45, 1.77, 13.68], [-0.16, 0.18, 13.69], [-0.24, 3.29, 13.74], [3.35, 0.18, 14.22], [-2.02, 3.31, 14.25], [0.69, 1.77, 14.31], [3.44, 0.13, 16.14], [-1.95, 3.24, 16.16], [0.76, 1.68, 16.18], [2.57, 1.68, 16.74], [-0.13, 0.1, 16.73], [-0.14, 3.25, 16.73], [2.63, 1.63, 18.64], [-0.07, 0.06, 18.63], [-0.07, 3.2, 18.63], [3.54, 0.06, 19.21], [-1.87, 3.19, 19.21], [0.84, 1.62, 19.21], [-0.19, 6.4, 13.56], [-2.96, 4.86, 13.73], [-2.9, 7.95, 13.73], [0.73, 4.83, 14.23], [-4.7, 7.96, 14.24], [-1.99, 6.37, 14.19], [0.77, 4.8, 16.13], [-4.64, 7.92, 16.15], [-1.92, 6.35, 16.12], [-0.13, 6.35, 16.73], [-2.85, 4.8, 16.71], [-2.83, 7.91, 16.71], [-0.07, 6.31, 18.63], [-2.78, 4.75, 18.62], [-2.77, 7.87, 18.62], [0.84, 4.75, 19.22], [-4.56, 7.87, 19.21], [-1.87, 6.3, 19.21], [5.24, 6.42, 13.65], [2.55, 4.86, 13.68], [2.49, 7.95, 13.73], [6.13, 4.83, 14.25], [0.71, 7.94, 14.23], [3.43, 6.4, 14.24], [6.18, 4.8, 16.14], [0.75, 7.91, 16.14], [3.48, 6.36, 16.15], [5.28, 6.36, 16.74], [2.58, 4.8, 16.73], [2.57, 7.92, 16.72], [5.34, 6.31, 18.63], [2.64, 4.75, 18.63], [2.64, 7.87, 18.62], [6.25, 4.74, 19.21], [0.84, 7.86, 19.21], [3.54, 6.3, 19.21], [-0.86, 1.54, 1.02], [-2.23, 3.9, 1.01], [0.49, 3.86, 1.02], [1.87, 1.54, 1.01], [0.54, 0.74, 3.14], [-0.83, 3.08, 3.13], [1.88, 3.08, 3.14], [3.24, 0.72, 3.14], [-0.78, 1.49, 5.28], [-2.14, 3.82, 5.3], [0.57, 3.83, 5.29], [1.92, 1.48, 5.27], [0.59, 0.66, 7.41], [-0.74, 3.04, 7.43], [1.96, 3.02, 7.43], [3.32, 0.66, 7.4], [-0.68, 1.46, 9.56], [-2.08, 3.8, 9.64], [0.68, 3.77, 9.58], [2.0, 1.39, 9.46], [-0.53, 3.06, 11.67], [2.22, 2.52, 11.62], [4.7, 0.35, 11.66], [-3.56, 6.22, 1.02], [-4.93, 8.59, 1.02], [-2.22, 8.55, 1.02], [-0.84, 6.23, 1.01], [-2.17, 5.42, 3.15], [-3.54, 7.76, 3.12], [-0.82, 7.76, 3.13], [0.53, 5.41, 3.13], [-3.49, 6.17, 5.28], [-4.85, 8.52, 5.28], [-2.12, 8.52, 5.28], [-0.78, 6.16, 5.27], [-2.1, 5.35, 7.43], [-3.45, 7.74, 7.35], [-0.74, 7.7, 7.41], [0.62, 5.36, 7.44], [-3.42, 6.15, 9.48], [-4.75, 8.41, 9.54], [-2.03, 8.42, 9.55], [-0.75, 6.08, 9.52], [0.6, 5.4, 11.55], [-3.3, 7.72, 11.64], [-0.67, 7.51, 11.57], [1.85, 6.23, 1.02], [0.48, 8.59, 1.02], [3.19, 8.55, 1.02], [4.57, 6.23, 1.01], [3.24, 5.43, 3.14], [1.88, 7.77, 3.13], [4.59, 7.76, 3.13], [5.94, 5.41, 3.14], [1.92, 6.17, 5.28], [0.57, 8.51, 5.28], [3.28, 8.5, 5.3], [4.62, 6.17, 5.28], [3.3, 5.35, 7.43], [1.97, 7.71, 7.42], [4.68, 7.7, 7.44], [6.02, 5.36, 7.43], [2.0, 6.14, 9.55], [0.67, 8.47, 9.57], [3.42, 8.5, 9.58], [4.66, 6.06, 9.54], [3.14, 5.16, 11.63], [2.2, 7.78, 11.64], [4.76, 7.33, 11.69], [6.08, 5.29, 11.52], [0.51, 0.55, 11.69]]}, "notes_on_the_results": {"doubts": ["For Mo in place of Ru, with one Ru vacancy, at the interface: at its highest point in either direction the two sides have sheared by 0.4 Å, which one defect couldn't do to a wide interface, so that barrier may depend on the cell's width."]}, "run_times": ["search for forms and paths on the learned potential PET-MAD, 18 runs (95 to 156 atoms): 3 to 3,788 s each on 8 vCPUs (AMD EPYC, Intel Xeon).", "search for forms and paths on the learned potential PET-MAD, 2 runs (155 to 157 atoms): 1,537 to 7,024 s each on 16 vCPUs (AMD EPYC).", "force constants on the learned potential PET-MAD, from which DFT's optimiser starts, 5 runs (155 to 156 atoms): 44 to 179 s each on 8 vCPUs (AMD EPYC, Intel Xeon).", "r²SCAN relaxations of forms, paths and saddles in the DFT code, 9 runs (155 to 156 atoms): 15 to 122 s each on one H100.", "r²SCAN single point, with a search for lower electronic states, in the DFT code, 8 runs (155 to 156 atoms): 51 to 71 s each on one H100.", "PBEsol stresses of the perfect crystal, for its lattice, in the DFT code (2 atoms): 13 s on 16 vCPUs (AMD EPYC).", "PBEsol single point, with a search for lower electronic states, in the DFT code, 3 runs (155 to 156 atoms): 27 to 43 s each on one H100.", "RPBE stresses of the perfect crystal, for its lattice, in the DFT code (2 atoms): 13 s on 16 vCPUs (AMD EPYC).", "RPBE single point, with a search for lower electronic states, in the DFT code, 3 runs (155 to 156 atoms): 29 to 49 s each on one H100.", "r²SCAN single point, with a search for lower electronic states, in the DFT code (156 atoms): 51 s on one H200.", "PBEsol single point, with a search for lower electronic states, in the DFT code (156 atoms): 24 s on one H200.", "RPBE single point, with a search for lower electronic states, in the DFT code (156 atoms): 26 s on one H200.", "r²SCAN relaxations of forms, paths and saddles in the DFT code, 21 runs (95 to 96 atoms): 152 to 2,478 s each on 8 vCPUs (AMD EPYC, Intel Xeon).", "r²SCAN single point, with a search for lower electronic states, in the DFT code, 11 runs (95 to 96 atoms): 584 to 2,020 s each on 8 vCPUs (AMD EPYC, AMD EPYC 9755, Intel Xeon).", "PBEsol single point, with a search for lower electronic states, in the DFT code, 5 runs (95 to 96 atoms): 355 to 1,407 s each on 8 vCPUs (AMD EPYC, Intel Xeon).", "RPBE single point, with a search for lower electronic states, in the DFT code, 5 runs (95 to 96 atoms): 338 to 1,329 s each on 8 vCPUs (AMD EPYC, Intel Xeon)."]}